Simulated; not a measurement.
{"material": "amorphous SiO₂/largely crystalline HfO₂ with an oxide layer of 75% La and 25% Hg", "family": "dipole layers between amorphous silica and largely crystalline hafnia", "design": {"dopant": "La", "codopant": "Hg", "share": 25}, "added_cations_1e14_per_cm2": {"Hg": 1.81, "La": 5.44}, "method": "Learned potentials made this structure. NEP89 quenched the two films, and PET-MAD relaxed them, and then, with every mass set to 25 u, melted the middle of the stack at 5000 K, held it at 3200 K for 4.5 ps, cooled it to 1400 K in 9 ps and then to 100 K, and relaxed it. r²SCAN at 500 eV (PAW, Γ point, dipole correction) then relaxed it for up to 12 steps, towards 0.12 eV/Å. Atoms tagged 0 stayed where the potentials put them, and those tagged 2 moved as one body. The undoped stacks' and crystalline oxides' values were calculated beforehand in the DFT code, with the same PAW files. A threshold shift is the vacuum step of a blank, which is the same stack with a layer of HfO₂, less this stack's.", "check_against_measurements": "This method missed its check: for six elements, differences between mean shifts were 0.32 V off, where 0.25 was allowed and predicting no change gives 0.44. That supports a large change's direction, and not its size. The other quantities are unchecked. No measured shift was compared for Hg.", "limits": "There is no silicon channel, gate metal or fixed charge, and the layer was put at the interface by hand. The potentials have no explicit long-range electrostatics. PET-MAD's energies favour large dipoles more than r²SCAN's do, so it probably exaggerates differences between layers. The slab's free faces can set its gap. The melt's height is fixed by an assumed volume for each oxide, which the added thickness mostly repeats.", "note": "This is one small glass. Its step scatters from glass to glass by 0.6 to 1.2 V, depending on the layer, so only the mean of many is a prediction. A state's shares are as the DFT code divides it among the atoms, and another division would give other shares.", "zero_of_the_shifts": "The blank only adds HfO₂ to HfO₂, which should shift nothing, yet its vacuum step lies 0.26 ± 0.05 V from that of the stack with no layer, for an unknown cause. So the zero of these shifts is unsure by about that much, and those from the blank were mostly more negative than the measured ones.", "threshold_shift_of_all_cells_V": {"mean": -0.756, "standard_error": 0.068, "cells": 102, "mean_from_the_stack_with_no_layer": -0.483}, "r2SCAN": {"vacuum_step_hafnia_less_silica_eV": -1.129, "slab_gap_eV": 1.501, "highest_filled_state_shares": {"O": 0.95, "Si": 0.0, "Hf": 0.05, "La": 0.0, "Hg": 0.0}, "lowest_empty_state_shares": {"O": 0.41, "Si": 0.02, "Hf": 0.0, "La": 0.01, "Hg": 0.55}, "threshold_shift_V": -0.042, "largest_force_left_eV_per_angstrom": 0.741, "dopants": {"Hg": {"effective_coordination_number": 2.57, "oxygen_bond_angstrom": 2.138, "share_of_its_oxygens_on_Si": 1.0, "share_of_its_oxygens_on_Hf": 0.0}, "La": {"effective_coordination_number": 5.08, "oxygen_bond_angstrom": 2.391, "share_of_its_oxygens_on_Si": 0.62, "share_of_its_oxygens_on_Hf": 0.38}}, "Si_O_Si_bridges": 40, "oxygens_on_one_Si": 16, "O_O_bonds": 0}, "structure_from_the_learned_potentials": {"cell_angstrom": [10.5, 10.5, 29.0], "elements": "O O O O O Si Si O O O O O O O Si O O Si O O O Si Si Si Si O O Si O O O Si O Si O O O O O O O Si O O O Si O Si O O Si Si O O Si O Si O O Si Si O O O Si O Si O O Si O Si Hf Hf Hf Hf Hf O O O O Hf O O Hf O Hf Hf Hf O O O O Hf O Hf O O O O O O O O O O O O O O O Hf Hf O Hf O Hf O O O Hf O Hf O O O O Hf O Hf O Hf Hf Hf O O O O O O O O O Hf O O La O O O O La Hg La O La O O La O Hg O La", "tags": "1110111100111110000111101000101100000110110110000100000100101100011000012121212121222121221112221112222122112112122122121111221111112122122122111111111111111111111", "positions_angstrom": [[5.153, 0.694, 15.606], [2.269, 7.766, 10.367], [2.455, 4.685, 9.752], [6.349, 4.383, 5.58], [6.975, 8.923, 9.174], [1.742, 7.836, 11.939], [0.339, 6.004, 13.877], [5.435, 6.164, 11.778], [3.03, 7.819, 5.933], [0.044, 4.913, 8.311], [10.446, 0.341, 9.695], [7.9, 2.437, 11.986], [8.117, 9.95, 11.475], [9.167, 3.198, 9.698], [3.523, 0.941, 15.611], [4.617, 9.996, 6.101], [5.6, 1.878, 5.587], [1.66, 4.864, 8.367], [2.139, 3.711, 7.335], [3.114, 7.989, 12.835], [7.621, 7.402, 11.286], [7.832, 3.282, 10.624], [2.455, 8.952, 9.275], [7.954, 4.515, 5.845], [6.644, 6.171, 10.744], [3.749, 8.804, 8.282], [10.024, 2.492, 7.266], [2.183, 3.877, 5.714], [6.675, 2.707, 9.66], [4.959, 3.397, 7.66], [7.29, 9.821, 16.542], [2.851, 3.302, 10.532], [3.728, 3.622, 5.284], [8.817, 10.15, 5.981], [9.662, 0.844, 5.249], [1.021, 2.878, 5.119], [1.15, 9.013, 8.279], [7.549, 4.842, 10.943], [6.399, 6.441, 9.143], [2.187, 6.271, 7.772], [1.2, 6.352, 12.445], [6.475, 10.301, 15.217], [5.723, 0.973, 8.059], [9.439, 8.446, 9.676], [2.469, 10.344, 10.148], [6.803, 7.678, 8.132], [1.872, 5.429, 5.305], [10.202, 9.527, 8.763], [5.679, 7.827, 6.963], [6.126, 8.94, 14.373], [5.149, 3.364, 6.032], [10.038, 2.383, 5.638], [9.385, 9.998, 7.482], [8.171, 4.303, 7.46], [5.798, 0.552, 6.477], [4.173, 2.524, 9.937], [9.48, 3.697, 8.208], [8.848, 3.365, 5.098], [1.643, 2.34, 10.037], [4.233, 8.568, 6.767], [8.03, 8.754, 10.445], [7.478, 0.716, 14.303], [7.244, 10.468, 6.097], [8.555, 5.945, 5.328], [9.135, 7.288, 6.047], [2.985, 3.646, 12.1], [5.349, 2.371, 8.846], [8.223, 7.359, 7.406], [0.26, 7.228, 6.225], [1.817, 6.752, 6.261], [8.934, 8.699, 5.246], [1.216, 0.869, 10.56], [0.98, 1.329, 23.465], [5.108, 4.802, 19.756], [3.574, 3.08, 22.38], [10.273, 8.282, 19.787], [8.822, 6.579, 22.357], [0.934, 6.767, 19.211], [2.458, 4.828, 22.085], [4.314, 5.863, 15.546], [7.703, 4.83, 22.073], [0.002, 1.373, 19.697], [4.945, 3.084, 23.854], [7.387, 10.074, 23.89], [6.239, 1.328, 23.477], [9.119, 3.054, 20.189], [3.575, 6.581, 22.378], [7.804, 3.079, 18.528], [8.82, 10.079, 22.356], [2.131, 3.077, 23.902], [7.29, 3.33, 16.489], [6.643, 4.833, 18.384], [3.584, 8.347, 18.253], [6.24, 4.829, 23.474], [10.189, 3.079, 23.832], [0.984, 4.827, 23.467], [1.41, 4.551, 17.902], [9.162, 1.373, 18.197], [2.809, 10.227, 16.426], [4.984, 1.336, 21.895], [4.985, 8.33, 21.894], [7.388, 6.58, 23.888], [2.13, 6.58, 23.894], [3.796, 10.116, 20.279], [7.704, 8.329, 22.07], [10.232, 1.333, 21.876], [7.156, 6.52, 16.477], [1.415, 1.374, 18.219], [10.232, 8.333, 21.877], [10.134, 1.683, 14.481], [3.805, 3.167, 20.174], [6.241, 8.327, 23.472], [7.94, 6.503, 18.369], [7.388, 3.08, 23.89], [0.983, 8.33, 23.465], [3.895, 6.472, 20.296], [3.573, 10.082, 22.377], [4.944, 10.082, 23.849], [6.255, 9.843, 19.599], [2.129, 10.08, 23.898], [2.697, 10.232, 18.401], [9.058, 6.534, 20.248], [5.312, 1.293, 19.794], [6.324, 6.975, 19.444], [10.19, 6.58, 23.832], [4.944, 6.581, 23.854], [1.151, 3.118, 19.941], [4.861, 8.27, 19.786], [3.004, 0.88, 14.069], [5.946, 4.917, 16.338], [6.545, 4.885, 14.382], [0.125, 4.867, 19.578], [8.821, 3.08, 22.357], [2.634, 3.002, 18.341], [2.456, 1.332, 22.082], [10.232, 4.828, 21.879], [1.608, 5.928, 14.922], [2.459, 8.333, 22.084], [4.982, 4.834, 21.894], [1.03, 9.824, 19.537], [10.188, 10.085, 23.831], [7.703, 1.329, 22.079], [9.057, 10.147, 20.229], [7.865, 10.252, 18.382], [9.681, 7.112, 14.159], [4.164, 4.579, 17.938], [3.746, 5.742, 13.302], [8.907, 8.342, 18.27], [6.345, 3.097, 20.069], [10.218, 4.501, 13.781], [9.166, 4.836, 18.209], [8.265, 3.047, 14.397], [6.224, 0.856, 12.065], [9.713, 10.336, 13.208], [0.862, 1.129, 12.101], [1.512, 2.694, 13.946], [3.981, 1.319, 18.353], [0.647, 8.939, 12.178], [2.568, 6.349, 17.081], [3.007, 2.437, 16.133], [4.212, 9.87, 12.707], [6.678, 1.403, 18.317], [7.377, 7.045, 14.062]]}, "structure_after_r2SCAN": {"cell_angstrom": [10.5, 10.5, 29.0], "elements": "O O O O O Si Si O O O O O O O Si O O Si O O O Si Si Si Si O O Si O O O Si O Si O O O O O O O Si O O O Si O Si O O Si Si O O Si O Si O O Si Si O O O Si O Si O O Si O Si Hf Hf Hf Hf Hf O O O O Hf O O Hf O Hf Hf Hf O O O O Hf O Hf O O O O O O O O O O O O O O O Hf Hf O Hf O Hf O O O Hf O Hf O O O O Hf O Hf O Hf Hf Hf O O O O O O O O O Hf O O La O O O O La Hg La O La O O La O Hg O La", "tags": "1110111100111110000111101000101100000110110110000100000100101100011000012121212121222121221112221112222122112112122122121111221111112122122122111111111111111111111", "positions_angstrom": [[5.534, 0.465, 15.557], [2.262, 7.603, 10.221], [2.454, 4.589, 9.748], [6.349, 4.383, 5.58], [6.953, 8.922, 9.177], [1.709, 7.54, 11.757], [0.428, 5.662, 13.621], [5.508, 6.109, 11.71], [3.03, 7.819, 5.933], [0.044, 4.913, 8.311], [10.456, 0.271, 9.78], [7.778, 2.374, 11.884], [8.08, 9.951, 11.43], [9.177, 3.128, 9.68], [3.977, 0.82, 15.394], [4.617, 9.996, 6.101], [5.6, 1.878, 5.587], [1.66, 4.864, 8.367], [2.139, 3.711, 7.335], [3.098, 7.658, 12.671], [7.661, 7.386, 11.258], [7.821, 3.275, 10.554], [2.454, 8.876, 9.24], [7.954, 4.515, 5.845], [6.718, 6.143, 10.689], [3.749, 8.804, 8.282], [10.024, 2.492, 7.266], [2.183, 3.877, 5.714], [6.628, 2.792, 9.611], [4.959, 3.397, 7.66], [7.705, 9.412, 16.032], [2.827, 3.184, 10.487], [3.728, 3.622, 5.284], [8.817, 10.15, 5.981], [9.662, 0.844, 5.249], [1.021, 2.878, 5.119], [1.15, 9.013, 8.279], [7.662, 4.846, 10.899], [6.419, 6.42, 9.115], [2.187, 6.271, 7.772], [1.186, 6.053, 12.168], [6.726, 10.073, 14.953], [5.723, 0.973, 8.059], [9.44, 8.429, 9.664], [2.514, 10.214, 10.187], [6.803, 7.678, 8.132], [1.872, 5.429, 5.305], [10.202, 9.527, 8.763], [5.679, 7.827, 6.963], [6.207, 8.925, 13.917], [5.149, 3.364, 6.032], [10.038, 2.383, 5.638], [9.385, 9.998, 7.482], [8.171, 4.303, 7.46], [5.798, 0.552, 6.477], [4.148, 2.395, 9.915], [9.48, 3.697, 8.208], [8.848, 3.365, 5.098], [1.601, 2.223, 10.082], [4.233, 8.568, 6.767], [8.031, 8.726, 10.405], [7.61, 0.599, 14.022], [7.244, 10.468, 6.097], [8.555, 5.945, 5.328], [9.135, 7.288, 6.047], [2.994, 3.448, 12.067], [5.326, 2.358, 8.818], [8.223, 7.359, 7.406], [0.26, 7.228, 6.225], [1.817, 6.752, 6.261], [8.934, 8.699, 5.246], [1.275, 0.732, 10.6], [1.203, 0.901, 23.051], [5.34, 4.414, 19.405], [3.798, 2.651, 21.966], [10.5, 7.853, 19.39], [9.046, 6.151, 21.943], [1.146, 6.322, 18.859], [2.681, 4.4, 21.67], [4.464, 5.655, 15.321], [7.926, 4.402, 21.658], [0.224, 0.954, 19.286], [5.168, 2.655, 23.44], [7.61, 9.645, 23.476], [6.462, 0.899, 23.062], [9.352, 2.64, 19.76], [3.798, 6.153, 21.963], [7.987, 2.644, 18.155], [9.044, 9.651, 21.942], [2.355, 2.649, 23.487], [7.325, 2.946, 16.151], [6.862, 4.42, 18.053], [3.791, 7.996, 17.783], [6.463, 4.401, 23.06], [10.413, 2.651, 23.418], [1.207, 4.398, 23.053], [1.587, 4.108, 17.55], [9.393, 0.94, 17.784], [3.086, 10.061, 15.864], [5.208, 0.907, 21.481], [5.208, 7.901, 21.479], [7.612, 6.151, 23.474], [2.353, 6.151, 23.48], [3.992, 9.716, 19.815], [7.927, 7.9, 21.655], [10.455, 0.904, 21.461], [7.231, 6.172, 16.204], [1.66, 0.999, 17.807], [10.456, 7.905, 21.463], [10.272, 1.417, 14.455], [4.038, 2.746, 19.793], [6.464, 7.898, 23.058], [8.141, 6.069, 18.054], [7.611, 2.652, 23.476], [1.207, 7.902, 23.05], [4.07, 6.064, 19.85], [3.796, 9.654, 21.962], [5.167, 9.654, 23.434], [6.474, 9.376, 19.15], [2.352, 9.652, 23.484], [2.933, 9.853, 17.934], [9.276, 6.093, 19.836], [5.531, 0.851, 19.382], [6.512, 6.529, 19.131], [10.414, 6.152, 23.417], [5.167, 6.153, 23.439], [1.371, 2.69, 19.6], [5.05, 7.852, 19.378], [3.849, 0.938, 13.702], [6.01, 4.555, 16.097], [6.583, 4.601, 14.114], [0.29, 4.409, 19.209], [9.044, 2.652, 21.943], [2.848, 2.638, 18.072], [2.68, 0.903, 21.668], [10.455, 4.399, 21.465], [1.715, 5.535, 14.632], [2.682, 7.905, 21.67], [5.206, 4.406, 21.48], [1.252, 9.368, 18.989], [10.411, 9.657, 23.416], [7.926, 0.9, 21.665], [9.299, 9.722, 19.797], [8.131, 9.808, 18.012], [9.721, 6.692, 13.96], [4.366, 4.213, 17.59], [3.891, 5.426, 13.157], [9.111, 7.896, 17.876], [6.559, 2.643, 19.662], [10.374, 4.135, 13.469], [9.354, 4.406, 17.789], [8.412, 2.929, 14.176], [6.339, 0.573, 12.093], [9.845, 10.066, 13.263], [1.072, 0.849, 12.191], [1.617, 2.506, 13.938], [4.209, 0.945, 17.903], [0.67, 8.666, 12.101], [2.704, 5.981, 16.861], [3.346, 2.27, 15.786], [3.632, 9.542, 13.107], [6.927, 0.936, 17.929], [7.397, 6.782, 13.959]]}, "run_times": ["melt and quench of 2 cells with the learned potential PET-MAD, 64 runs (163 atoms): 2,840 to 6,545 s each on 4 vCPUs (AMD EPYC, Intel Xeon).", "r²SCAN relaxation, 112 runs (163 atoms): 130 to 1,193 s each on 16 vCPUs (AMD EPYC, Intel Xeon).", "HSE06 single point, 4 runs (163 atoms): 837 to 1,008 s each on 16 vCPUs (Intel Xeon)."]}